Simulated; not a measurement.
{"formula": "Mn2Ni9Ga", "space_group": "P4/mmm", "property": "magnetocrystalline anisotropy and orbital moments", "method": {"name": "r²SCAN with spin–orbit coupling, in the projected form, by second variation, summed by tetrahedra", "program": "dft", "known_error": "On 20 ferromagnetic metals in our tests, given their measured structures and orders, it had the measured easy direction for 16 and the anisotropy constant within a factor of two for 10, but another order can reverse its sign. r²SCAN has no unique form for spins that can tilt. On 60 random magnets with small cells, in the DFT code but with smearing, older PAW data and coarser k-meshes, the spin–orbit part in its multicollinear form, which we trust less, differed from the projected form's by a median of 21%, and had the other sign for 6. In the projected form, second variation came within 10% of self-consistent runs for 56 of the 58 of those that had both."}, "notes": ["The anisotropy is for 0 K, and includes the dipolar energy. We haven't tested the orbital moments against measurements.", "An element's sites are numbered as they come in the structure.", "The remaining notes are on the crystal's structure and ground state.", "r²SCAN can give a metal moments that are too large, or that the real one lacks, and can choose the wrong order."], "values": {"anisotropy_constant_MJ_per_m3": -0.12, "anisotropy_energy_meV_per_magnetic_atom": -0.0096, "easy_plane_at_right_angles_to": "c", "direction_is_clear_of_the_k_point_error": true, "field_that_turns_it_out_of_the_plane_T": 0.28, "spin_magnetisation_T": 1.04, "orbital_moments_μB": {"spins along c": {"Mn": 0.013, "Ni1": 0.018, "Ni2": 0.037, "Ni3": 0.036, "Ni4": 0.029}, "spins along a": {"Mn": 0.013, "Ni1": 0.024, "Ni2": 0.037, "Ni3": 0.037, "Ni4": 0.025}}}, "structure": {"cell": {"a": 3.553, "c": 10.573}, "sites": [["Mn", "2g", 0, 0, 0.3326], ["Ni", "1c", 0.5, 0.5, 0], ["Ni", "2e", 0, 0.5, 0.5], ["Ni", "2h", 0.5, 0.5, 0.332], ["Ni", "4i", 0, 0.5, 0.1656], ["Ga", "1a", 0, 0, 0]], "relaxed_in": "r²SCAN", "starting_structure": "a calculated one from the Alexandria database"}, "ground_state": {"method": "r²SCAN", "program": "dft", "energy_above_hull_meV_per_atom": 3, "magnetic_order": "ferromagnetic"}, "notes_on_the_results": {"notes": ["Spin–orbit coupling is added to the collinear state by second variation. In r²SCAN the spin moments within atomic spheres are Mn 3.52, Ni1 0.40, Ni2 0.75, Ni3 0.73, Ni4 0.53, Ga −0.04 μB. The magnetic atoms are taken to be those of Mn, Ni2, Ni3 and Ni4.", "The spins lie in the plane at right angles to c. Along c they cost 0.0096 meV per magnetic atom more, so K = −0.116 MJ/m³, to within about 0.013 from the k-points and how they are summed.", "In meV per magnetic atom, the energy along a less that along c is made of +0.0017 from spin–orbit coupling in second variation with smearing, −0.0013 from removing the smearing and −0.0100 from the dipolar fields between the atoms (without a sample's shape). Half the change in each element's spin–orbit energy is Mn +0.0007, Ni +0.0006, Ga +0.0000. That splits what two elements cause together equally between them, and would add up to the first part if second order were exact. The shares leave out what removing the smearing adds, so they are at best a rough guide to which element causes the anisotropy.", "Orbital moments are means over a site's atoms, projected on orthogonalised (Löwdin) atomic orbitals, in second variation, and positive where parallel to the atom's spin.", "As a magnet it has no easy axis, and so no magnetic hardness.", "The dipolar part is summed over the spin density of the run without spin–orbit coupling. It leaves out each atom's field on itself, taking an atom to be all the points that lie nearest to it. With touching spheres as the atoms, it would be −0.0099 meV per magnetic atom, in place of −0.0100.", "In its projected form, r²SCAN sees the spin density only along the direction that is being tested, so a tilt of the spins away from that direction has no exchange field.", "The finest k-mesh has 2,304 points. The directions' energies are summed on it by tetrahedra, which have no smearing but converge more slowly with the k-mesh. The density, the spin and orbital moments and the elements' shares have a Gaussian smearing of 0.1 eV. The PAW data and the cutoff, of 528 eV, are the defaults of the DFT code."]}, "run_times": {"this_property": ["r²SCAN single point (12 atoms, 288 k-points, spin-polarised): 30 s on 4 vCPUs (Intel Xeon).", "NumPy and SciPy, dipolar sum over the spin density: 6 s on 4 vCPUs (Intel Xeon).", "r²SCAN single point with force-theorem magnetic anisotropy, continued from the converged state (12 atoms, 288 k-points, 2,304-point k-mesh for the non-self-consistent bands, spin-polarised): 5.6 min on 4 vCPUs (Intel Xeon).", "Together these used 25 vCPU-minutes."]}}